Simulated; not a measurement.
{"material": "amorphous SiO₂/largely crystalline HfO₂ with an oxide layer of 50% Be and 50% La, at 3.6×10¹⁴ cations/cm²", "family": "thinner and thicker dipole layers between amorphous silica and largely crystalline hafnia", "design": {"dopant": "La", "codopant": "Be", "share": 50, "cations": 4}, "added_cations_1e14_per_cm2": {"Be": 1.81, "La": 1.81}, "method": "Learned potentials made this structure. NEP89 quenched the two films, and PET-MAD relaxed them, and then, with every mass set to 25 u, melted the middle of the stack at 5000 K, held it at 3200 K for 4.5 ps, cooled it to 1400 K in 9 ps and then to 100 K, and relaxed it. r²SCAN at 500 eV (PAW, Γ point, dipole correction) then relaxed it for up to 12 steps, towards 0.12 eV/Å. Atoms tagged 0 stayed where the potentials put them, and those tagged 2 moved as one body. The undoped stacks' and crystalline oxides' values were calculated beforehand in the DFT code, with the same PAW files. A threshold shift is the vacuum step of a blank, which is the same stack with a layer of HfO₂, less this stack's. The blank's layer has as many cations as this one. What HSE06 adds to the blank is taken from a blank with eight. No cell was tested for whether bonds still join the silica to the hafnia.", "check_against_measurements": "At this dose the method failed its check. With La, Al and Y, mean shifts from the blank were 0.165 V off, where predicting no shift gives 0.166, though the three came out in the measured order. From the stack with no layer, which wasn't the check's zero, they were 0.05 V off. The measured values were interpolated or scaled from other doses, and the other elements and quantities are unchecked at this one. No measured shift was compared for Be. Measured with La alone, in other stacks: −55 mV for each 10¹⁴/cm² (Suarez-Segovia et al., IEEE Electron Device Letters), and −0.35 V from a cap of unknown dose (Sato et al., VLSI Symposium 2008).", "limits": "There is no silicon channel, gate metal or fixed charge, and the layer was put at the interface by hand. The potentials have no explicit long-range electrostatics. PET-MAD's energies favour large dipoles more than r²SCAN's do, so it probably exaggerates differences between layers. The slab's free faces can set its gap. The melt's height is fixed by an assumed volume for each oxide, which the added thickness mostly repeats.", "note": "This is one small glass. Its step scatters from glass to glass by 0.6 to 1.2 V, depending on the layer, so only the mean of many is a prediction. A state's shares are as the DFT code divides it among the atoms, and another division would give other shares.", "zero_of_the_shifts": "The blank only adds HfO₂ to HfO₂, which should shift nothing, yet its vacuum step lies 0.21 ± 0.05 V from that of the stack with no layer, for an unknown cause. So the zero of these shifts is unsure by about that much, and those from the blank were mostly more negative than the measured ones.", "threshold_shift_of_all_cells_V": {"mean": -0.301, "standard_error": 0.077, "cells": 127, "mean_from_the_stack_with_no_layer": -0.089}, "r2SCAN": {"vacuum_step_hafnia_less_silica_eV": -1.831, "slab_gap_eV": 3.483, "highest_filled_state_shares": {"O": 0.93, "Si": 0.04, "Hf": 0.0, "Be": 0.02, "La": 0.0}, "lowest_empty_state_shares": {"O": 0.42, "Si": 0.0, "Hf": 0.58, "Be": 0.0, "La": 0.0}, "threshold_shift_V": 0.488, "largest_force_left_eV_per_angstrom": 0.118, "dopants": {"Be": {"effective_coordination_number": 3.27, "oxygen_bond_angstrom": 1.594, "share_of_its_oxygens_on_Si": 0.86, "share_of_its_oxygens_on_Hf": 0.43}, "La": {"effective_coordination_number": 5.98, "oxygen_bond_angstrom": 2.457, "share_of_its_oxygens_on_Si": 0.54, "share_of_its_oxygens_on_Hf": 0.77}}, "Si_O_Si_bridges": 41, "oxygens_on_one_Si": 14, "O_O_bonds": 0}, "structure_from_the_learned_potentials": {"cell_angstrom": [10.5, 10.5, 27.0], "elements": "O O O O O Si Si O Si Si Si O Si Si O O O Si O Si Si O O Si Si Si O O O O O Si O O O O O O O O Si O O O Si O O O O O O O O Si O O O Si Si O Si Si Si O Si O Si O O O O O Hf O O O Hf O Hf O O O O O O O Hf O O O Hf Hf O O O O Hf O O O O O O Hf Hf O Hf O Hf O O Hf O O Hf Hf O O Hf O Hf O Hf O Hf O Hf O O Hf O Hf O O Hf O O O O O O O Hf Hf O Be La O O La O O Be", "tags": "101011000000111100101101001100010011001110100001010111001011010010110110211222221212112212212221212111111112222111222112211211122212121221211211111111111", "positions_angstrom": [[9.232, 7.582, 10.229], [6.463, 9.793, 5.016], [10.329, 6.134, 14.131], [7.145, 3.904, 5.397], [8.333, 6.066, 12.164], [9.19, 0.907, 8.696], [5.062, 9.721, 5.854], [4.737, 3.018, 5.94], [2.286, 0.317, 5.933], [1.471, 7.931, 7.202], [6.609, 5.971, 8.289], [3.157, 4.156, 7.67], [3.112, 5.74, 11.524], [0.642, 4.938, 13.392], [1.383, 8.212, 8.765], [4.43, 4.797, 11.822], [5.326, 6.929, 7.914], [5.747, 4.28, 6.131], [3.469, 7.258, 11.997], [3.699, 2.698, 7.13], [9.891, 8.957, 10.834], [3.237, 3.661, 16.544], [3.79, 0.089, 5.297], [5.113, 4.313, 13.226], [8.681, 3.822, 5.964], [6.807, 9.943, 8.283], [0.946, 9.187, 11.017], [4.883, 9.39, 12.025], [4.597, 8.189, 5.744], [6.177, 4.528, 7.682], [0.676, 4.201, 8.308], [3.556, 1.441, 9.577], [8.748, 3.639, 7.584], [8.982, 10.395, 5.077], [10.137, 3.906, 12.677], [6.972, 6.087, 9.858], [1.889, 9.407, 6.645], [8.011, 6.479, 7.568], [9.658, 2.281, 9.518], [7.586, 0.893, 8.488], [2.212, 4.154, 9.002], [4.516, 2.015, 8.348], [3.906, 4.519, 14.277], [9.978, 0.842, 7.293], [9.97, 1.032, 5.677], [5.452, 10.163, 7.393], [8.366, 7.775, 5.254], [2.513, 2.74, 9.817], [2.732, 6.909, 6.95], [9.135, 9.297, 12.251], [0.962, 0.732, 5.069], [2.762, 0.072, 9.49], [4.774, 1.242, 10.722], [3.89, 8.511, 12.986], [9.45, 2.54, 5.318], [2.49, 1.681, 6.807], [7.576, 3.187, 11.756], [7.912, 9.303, 5.595], [5.684, 10.42, 11.114], [6.348, 9.613, 9.829], [9.066, 6.73, 6.308], [8.462, 6.184, 10.553], [4.341, 6.862, 6.605], [4.889, 5.607, 5.7], [2.805, 3.624, 14.963], [9.337, 5.275, 5.627], [9.708, 3.812, 8.861], [6.762, 0.729, 12.09], [0.046, 7.358, 6.639], [2.625, 5.394, 9.995], [9.277, 4.911, 9.941], [7.828, 9.237, 7.228], [9.457, 9.31, 20.444], [5.051, 1.95, 18.224], [3.507, 5.722, 18.432], [0.07, 0.56, 20.165], [6.789, 7.559, 21.535], [5.637, 2.31, 21.974], [4.198, 2.308, 20.455], [2.829, 9.301, 21.917], [6.782, 9.719, 17.667], [0.385, 5.81, 21.98], [1.323, 4.136, 14.672], [5.638, 5.813, 21.974], [7.3, 1.845, 16.348], [6.406, 5.095, 13.726], [6.789, 4.06, 21.54], [2.828, 5.804, 21.928], [9.496, 7.752, 16.037], [0.071, 4.058, 20.168], [9.454, 2.31, 20.447], [2.627, 7.512, 17.901], [2.792, 0.558, 19.969], [5.318, 4.058, 20.159], [2.829, 2.3, 21.933], [0.031, 0.933, 15.994], [9.456, 5.81, 20.443], [1.935, 2.107, 18.089], [0.386, 2.307, 21.984], [9.21, 6.186, 18.111], [9.458, 10.249, 9.808], [4.195, 8.512, 17.364], [1.838, 5.346, 12.43], [3.616, 1.573, 16.872], [8.218, 4.273, 13.31], [2.346, 0.078, 16.513], [6.611, 1.177, 14.498], [5.319, 7.556, 20.149], [4.2, 5.806, 20.454], [2.795, 7.546, 19.969], [8.076, 2.314, 21.912], [8.301, 7.989, 17.663], [9.053, 1.944, 18.203], [1.483, 6.091, 16.97], [1.537, 7.555, 21.554], [1.536, 4.055, 21.56], [8.045, 4.06, 19.955], [5.497, 2.683, 13.218], [5.555, 8.932, 15.964], [8.045, 0.564, 19.955], [6.786, 0.56, 21.538], [7.11, 9.813, 14.622], [0.709, 0.294, 17.884], [8.076, 9.31, 21.905], [1.986, 4.232, 18.021], [1.452, 9.044, 18.281], [6.97, 1.069, 18.178], [2.793, 4.048, 19.976], [0.386, 9.308, 21.982], [4.202, 9.306, 20.446], [0.152, 3.899, 17.155], [1.538, 0.556, 21.556], [2.673, 9.442, 13.562], [0.073, 7.56, 20.16], [10.088, 5.77, 16.307], [5.638, 9.31, 21.968], [8.077, 5.814, 21.907], [8.365, 2.178, 14.123], [8.047, 7.558, 19.953], [4.764, 8.102, 14.293], [5.035, 0.552, 15.722], [5.316, 0.56, 20.153], [9.282, 2.551, 16.245], [1.7, 0.372, 14.526], [9.449, 9.527, 18.333], [1.804, 9.332, 9.722], [9.4, 1.4, 11.975], [8.792, 4.398, 15.401], [0.633, 1.203, 13.218], [8.328, 7.866, 13.96], [6.933, 7.54, 16.223], [2.926, 2.006, 14.779], [6.368, 2.28, 11.929]]}, "structure_after_r2SCAN": {"cell_angstrom": [10.5, 10.5, 27.0], "elements": "O O O O O Si Si O Si Si Si O Si Si O O O Si O Si Si O O Si Si Si O O O O O Si O O O O O O O O Si O O O Si O O O O O O O O Si O O O Si Si O Si Si Si O Si O Si O O O O O Hf O O O Hf O Hf O O O O O O O Hf O O O Hf Hf O O O O Hf O O O O O O Hf Hf O Hf O Hf O O Hf O O Hf Hf O O Hf O Hf O Hf O Hf O Hf O O Hf O Hf O O Hf O O O O O O O Hf Hf O Be La O O La O O Be", "tags": "101011000000111100101101001100010011001110100001010111001011010010110110211222221212112212212221212111111112222111222112211211122212121221211211111111111", "positions_angstrom": [[9.27, 7.451, 10.276], [6.463, 9.793, 5.016], [10.213, 5.856, 14.043], [7.145, 3.904, 5.397], [8.19, 5.884, 12.144], [9.196, 0.852, 8.691], [5.062, 9.721, 5.854], [4.737, 3.018, 5.94], [2.286, 0.317, 5.933], [1.471, 7.931, 7.202], [6.609, 5.971, 8.289], [3.157, 4.156, 7.67], [2.931, 5.545, 11.47], [0.436, 4.64, 13.252], [1.386, 8.219, 8.76], [4.225, 4.573, 11.742], [5.326, 6.929, 7.914], [5.747, 4.28, 6.131], [3.239, 7.05, 11.93], [3.699, 2.698, 7.13], [9.903, 8.866, 10.809], [2.99, 3.268, 16.388], [3.79, 0.089, 5.297], [4.878, 4.059, 13.144], [8.681, 3.822, 5.964], [6.807, 9.943, 8.283], [0.945, 9.166, 10.993], [4.561, 9.235, 11.82], [4.597, 8.189, 5.744], [6.177, 4.528, 7.682], [0.676, 4.201, 8.308], [3.558, 1.44, 9.566], [8.748, 3.639, 7.584], [8.982, 10.395, 5.077], [9.859, 3.692, 12.53], [6.955, 6.077, 9.854], [1.889, 9.407, 6.645], [8.011, 6.479, 7.568], [9.681, 2.219, 9.499], [7.582, 0.881, 8.528], [2.19, 4.123, 8.965], [4.516, 2.015, 8.348], [3.655, 4.234, 14.179], [9.978, 0.842, 7.293], [9.97, 1.032, 5.677], [5.452, 10.163, 7.393], [8.366, 7.775, 5.254], [2.508, 2.718, 9.795], [2.732, 6.909, 6.95], [9.117, 9.191, 12.214], [0.962, 0.732, 5.069], [2.804, 0.051, 9.506], [4.814, 1.211, 10.704], [3.65, 8.325, 12.846], [9.45, 2.54, 5.318], [2.49, 1.681, 6.807], [7.285, 2.922, 11.645], [7.912, 9.303, 5.595], [5.535, 10.23, 11.061], [6.3, 9.522, 9.791], [9.066, 6.73, 6.308], [8.435, 6.084, 10.555], [4.341, 6.862, 6.605], [4.889, 5.607, 5.7], [2.579, 3.26, 14.802], [9.337, 5.275, 5.627], [9.717, 3.756, 8.853], [6.566, 0.445, 12.131], [0.046, 7.358, 6.639], [2.536, 5.382, 9.91], [9.237, 4.813, 9.948], [7.828, 9.237, 7.228], [9.204, 8.87, 20.229], [4.778, 1.554, 18.056], [3.28, 5.311, 18.231], [-0.183, 0.121, 19.95], [6.536, 7.12, 21.32], [5.384, 1.87, 21.76], [3.945, 1.869, 20.24], [2.576, 8.862, 21.702], [6.559, 9.351, 17.493], [0.132, 5.371, 21.765], [1.095, 3.75, 14.487], [5.385, 5.374, 21.76], [7.049, 1.535, 16.206], [6.162, 4.869, 13.618], [6.536, 3.621, 21.325], [2.575, 5.365, 21.713], [9.308, 7.394, 15.927], [-0.182, 3.619, 19.953], [9.202, 1.871, 20.232], [2.409, 7.106, 17.69], [2.539, 0.119, 19.754], [5.065, 3.619, 19.944], [2.576, 1.861, 21.718], [-0.257, 0.525, 15.78], [9.203, 5.371, 20.228], [1.66, 1.7, 17.9], [0.133, 1.868, 21.769], [8.948, 5.755, 17.93], [9.426, 10.134, 9.75], [3.986, 8.136, 17.204], [1.625, 5.05, 12.278], [3.356, 1.18, 16.687], [7.936, 4.01, 13.178], [2.088, -0.3, 16.308], [6.38, 0.865, 14.352], [5.066, 7.117, 19.934], [3.947, 5.367, 20.239], [2.542, 7.107, 19.754], [7.823, 1.874, 21.697], [8.05, 7.564, 17.492], [8.838, 1.518, 18.014], [1.253, 5.676, 16.805], [1.284, 7.116, 21.339], [1.283, 3.616, 21.345], [7.792, 3.62, 19.74], [5.261, 2.438, 13.146], [5.356, 8.607, 15.808], [7.792, 0.125, 19.74], [6.533, 0.121, 21.323], [6.934, 9.519, 14.531], [0.458, -0.127, 17.684], [7.824, 8.871, 21.69], [1.727, 3.826, 17.838], [1.23, 8.635, 18.089], [6.721, 0.696, 17.997], [2.54, 3.608, 19.761], [0.134, 8.868, 21.767], [3.949, 8.867, 20.231], [-0.098, 3.502, 16.948], [1.285, 0.117, 21.341], [2.406, 9.173, 13.436], [-0.18, 7.121, 19.945], [9.864, 5.386, 16.137], [5.385, 8.87, 21.753], [7.824, 5.374, 21.692], [8.148, 1.882, 14.006], [7.794, 7.118, 19.738], [4.567, 7.906, 14.104], [4.816, 0.204, 15.562], [5.063, 0.121, 19.938], [9.031, 2.189, 16.058], [1.39, 0.09, 14.348], [9.208, 9.098, 18.139], [1.819, 9.324, 9.717], [9.202, 1.241, 11.888], [8.544, 4.075, 15.232], [0.509, 1.129, 13.054], [8.233, 7.66, 13.861], [6.728, 7.188, 16.007], [2.725, 1.648, 14.61], [6.041, 2.006, 11.784]]}, "run_times": ["melt and quench of 2 cells with the learned potential PET-MAD, 64 runs (153 atoms): 1,815 to 4,744 s each on 4 vCPUs (AMD EPYC, Intel Xeon).", "r²SCAN relaxation, 127 runs (153 atoms): 96 to 649 s each on 16 vCPUs (AMD EPYC, Intel Xeon).", "HSE06 single point, 4 runs (153 atoms): 370 to 755 s each on 16 vCPUs (AMD EPYC, Intel Xeon)."]}